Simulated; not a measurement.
{"material": "amorphous As₂₆Ge₆In₆Se₆₂", "family": "selector and phase-change alloys", "design": {"base": "Se", "second": "In", "second_percent": 6, "third": "Ge", "third_percent": 6, "fourth": "As", "fourth_percent": 26}, "nominal_atomic_percent": {"As": 26.0, "Ge": 6.0, "In": 6.0, "Se": 62.0}, "method": "One cell of this glass, which learned potentials quenched from the melt and DFT then relaxed. One cell's values scatter about the glass's. The melts were cooled under a load, which was chosen to bring six trial glasses near their measured densities. So fast a quench leaves more disorder than a real glass has, and the composition may really crystallise or unmix. VASP then calculated the cells in r²SCAN+rVV10 at one k-point, without spin. A cell counts as relaxed if no force is over 0.15 eV/Å. A learned potential proposes how the ions follow a strain or a field, and directions in which it slides are pinned. That can leave one cell's modulus a fifth too high. The moduli are Voigt's averages, an upper bound. Neighbours are counted within 0.4 Å of the sum of their covalent radii but not across four-membered rings, and their means are over the atoms. The mean bond length averages each kind of bond's median. The formation energy is from the elements' crystals and molecules, whose runs had their own cutoff and k-meshes, with no correction. The electrons' responses are plain r²SCAN's. The spectrum is of independent electrons on a finer mesh, with the empty bands raised by HSE06's shift. Tauc's line is fitted where α is 100,000 to 400,000 per cm. The index is at 1550 nm, from that spectrum alone. The index leaves out the defects' absorption, below the Tauc gap or under 0.25 eV in r²SCAN. A nearly gapless cell's index can be a fifth from the others'.", "check_against_measurements": {"summary": "Against measurements on chalcogenide films and glasses, this method's mean error, and its root-mean-square error in a change, were: density 3% low and 4% (32 cases, and 1 with no value); Young's modulus 14% low and 20% (32 cases); index 7% high and 11% (18 cases); dielectric constant κ 4% high and 24% (8 cases, and 2 with no value); Tauc gap 22% low and 29% (27 cases). Over amorphous materials of all sorts, they were 1% high and 2% for 50 bond lengths, and 1% high and 13% for 53 coordination numbers. Between like materials the Tauc gap did no better than predicting no change. There were too few cases to judge dielectric constant κ. No formation energy or thermal conductivity was compared.", "properties": {"density": {"bar": "met", "least_change_taken_as_resolved": "10%"}, "Young's modulus": {"bar": "missed, with an error in a change of 20%, against a bar of 13% and 44% for predicting no change", "least_change_taken_as_resolved": "22%"}, "refractive index": {"bar": "missed, with an error in a change of 11%, against a bar of 3.5% and 22% for predicting no change", "least_change_taken_as_resolved": "13%"}, "mean bond length": {"bar": "missed, with an error in a change of 2.7% among films, against a bar of 2% and 22% for predicting no change", "least_change_taken_as_resolved": "4%"}, "mean coordination number": {"bar": "missed, with an error in a change of 13% (15% among films), against a bar of 10% and 69% for predicting no change", "least_change_taken_as_resolved": "17%"}}, "failed": {"Tauc gap, between like materials": "an error in a change of 29%, against a bar of 9% and 24% for predicting no change"}}, "atoms_in_the_cell": {"As": 26, "Ge": 6, "In": 6, "Se": 62}, "density_g_per_cm3": 4.553, "youngs_modulus_gpa": 18.208, "mean_coordination": 2.6, "mean_bond_length_angstrom": 2.471, "formation_energy_ev_per_atom": -0.15, "bulk_modulus_gpa": 12.747, "shear_modulus_gpa": 7.214, "failures": [], "structure_from_the_learned_potential": {"cubic_cell_side_angstrom": 14.192, "positions_angstrom": {"As": [[5.062, 8.449, 3.963], [9.43, 5.505, 3.739], [8.963, 2.396, 13.057], [13.815, 10.754, 1.374], [2.192, 1.779, 5.061], [0.61, 5.773, 9.345], [10.667, 3.258, 1.577], [3.69, 0.838, 9.138], [11.447, 10.712, 11.69], [2.82, 6.749, 8.762], [0.745, 2.73, 8.154], [9.793, 9.231, 9.27], [11.671, 3.532, 7.696], [7.29, 9.889, 11.546], [6.474, 4.652, 14.037], [1.447, 7.376, 5.491], [12.153, 8.04, 2.921], [8.225, 0.961, 5.151], [5.085, 0.486, 3.377], [8.202, 12.991, 12.578], [8.605, 5.722, 11.532], [5.153, 3.522, 7.536], [4.438, 9.808, 7.355], [2.339, 12.846, 1.744], [13.373, 7.498, 8.235], [7.817, 8.69, 6.264]], "Ge": [[3.238, 12.01, 10.259], [1.235, 7.773, 1.922], [2.197, 2.596, 2.084], [12.711, 14.126, 7.112], [3.507, 5.573, 0.321], [0.535, 12.937, 12.514]], "In": [[8.57, 13.869, 1.83], [8.314, 4.772, 7.294], [12.214, 1.219, 13.504], [12.076, 6.968, 11.567], [12.71, 10.925, 8.437], [6.95, 11.666, 4.426]], "Se": [[3.856, 10.304, 5.036], [3.577, 9.974, 11.454], [1.514, 4.301, 0.593], [2.206, 11.739, 13.691], [3.184, 0.782, 0.865], [11.71, 1.719, 5.981], [7.557, 3.519, 11.419], [13.322, 7.52, 0.855], [4.544, 4.683, 12.6], [9.898, 6.343, 5.924], [9.368, 11.966, 0.204], [11.809, 13.292, 9.108], [11.723, 10.406, 2.567], [2.115, 8.94, 8.17], [9.613, 3.109, 8.775], [5.277, 5.439, 1.869], [1.563, 6.034, 3.482], [11.126, 0.876, 1.723], [11.375, 6.514, 9.06], [6.015, 0.011, 5.596], [4.368, 13.911, 11.156], [13.432, 6.524, 6.049], [6.188, 11.586, 12.807], [2.832, 7.835, 0.161], [6.957, 10.882, 6.913], [5.859, 12.664, 2.241], [7.488, 6.727, 13.462], [10.628, 9.908, 7.196], [12.947, 2.586, 9.503], [3.731, 3.257, 3.752], [10.605, 4.987, 12.574], [0.369, 2.024, 3.461], [0.167, 11.147, 6.466], [11.443, 4.205, 3.666], [8.415, 11.251, 9.95], [6.183, 5.263, 8.79], [2.399, 2.764, 9.926], [12.594, 3.691, 0.263], [10.344, 1.04, 11.703], [1.204, 9.838, 3.055], [12.546, 12.292, 13.296], [7.898, 7.908, 8.616], [2.765, 5.661, 6.588], [7.742, 1.913, 2.998], [7.183, 0.759, 13.706], [0.432, 6.368, 11.629], [14.181, 13.041, 2.167], [3.012, 13.759, 4.455], [10.764, 8.808, 12.944], [0.501, 1.046, 12.888], [7.169, 9.281, 3.24], [9.279, 12.991, 4.296], [5.906, 1.674, 8.92], [0.964, 12.664, 10.192], [12.711, 12.451, 5.413], [0.871, 0.384, 7.383], [5.337, 9.015, 10.251], [5.794, 7.35, 6.004], [9.958, 7.382, 2.271], [3.72, 12.054, 7.924], [6.682, 3.531, 5.675], [13.33, 9.687, 10.653]]}}, "structure_relaxed_by_dft": {"cubic_cell_side_angstrom": 14.271, "positions_angstrom": {"As": [[5.179, 8.564, 4.014], [9.54, 5.551, 3.662], [8.885, 2.164, 13.124], [13.987, 10.763, 1.458], [2.33, 1.831, 5.213], [0.635, 5.741, 9.522], [10.598, 3.228, 1.469], [3.715, 0.864, 9.163], [11.505, 10.89, 11.795], [2.688, 7.039, 8.839], [0.705, 2.712, 8.126], [10.005, 9.078, 9.299], [11.734, 3.615, 7.784], [7.359, 9.791, 11.553], [6.49, 4.591, 14.063], [1.429, 7.484, 5.562], [12.223, 8.106, 2.942], [8.302, 1.0, 5.17], [5.087, 0.545, 3.319], [8.189, 12.924, 12.651], [8.694, 5.447, 11.428], [5.214, 3.529, 7.504], [4.56, 10.041, 7.326], [2.414, 12.893, 1.758], [13.496, 7.499, 8.373], [7.926, 8.776, 6.253]], "Ge": [[3.285, 12.11, 10.251], [1.233, 7.716, 1.974], [2.207, 2.58, 2.204], [12.701, 14.257, 7.148], [3.467, 5.514, 0.348], [0.637, 13.11, 12.596]], "In": [[8.48, 13.817, 1.92], [8.353, 5.001, 7.415], [12.106, 0.72, 13.443], [12.251, 7.238, 11.715], [12.877, 11.091, 8.502], [6.763, 11.862, 4.613]], "Se": [[4.043, 10.558, 4.986], [3.577, 9.981, 11.299], [1.467, 4.266, 0.702], [2.3, 11.884, 13.744], [3.139, 0.803, 0.889], [11.74, 1.822, 6.053], [7.527, 3.338, 11.477], [13.406, 7.523, 0.884], [4.51, 4.581, 12.707], [10.022, 6.371, 5.853], [9.465, 12.072, 0.23], [11.798, 13.395, 9.14], [11.835, 10.472, 2.582], [1.791, 9.092, 8.173], [9.664, 3.281, 8.893], [5.335, 5.452, 1.799], [1.572, 6.027, 3.594], [11.295, 0.935, 1.673], [11.501, 6.453, 9.264], [6.025, 0.139, 5.59], [4.456, 13.982, 11.158], [13.562, 6.508, 6.201], [6.235, 11.465, 12.843], [2.785, 7.772, 0.16], [6.937, 10.906, 7.141], [5.881, 12.735, 2.234], [7.525, 6.627, 13.16], [10.838, 9.882, 7.268], [13.03, 2.608, 9.552], [3.816, 3.26, 3.815], [10.604, 5.401, 13.218], [0.439, 2.041, 3.699], [0.2, 11.377, 6.445], [11.58, 4.273, 3.414], [8.673, 11.115, 10.064], [6.085, 5.284, 8.873], [2.418, 2.817, 9.862], [12.203, 3.797, 13.935], [10.251, 0.938, 11.638], [1.253, 9.786, 3.113], [12.753, 12.306, 13.441], [8.075, 7.783, 8.619], [2.823, 5.868, 6.72], [7.899, 1.909, 2.977], [7.112, 0.579, 13.748], [0.445, 6.366, 11.808], [0.069, 13.044, 2.27], [3.065, 13.879, 4.458], [10.791, 8.987, 13.05], [0.339, 1.146, 12.926], [7.32, 9.459, 3.49], [9.231, 13.012, 4.396], [5.939, 1.663, 8.882], [1.004, 12.809, 10.263], [12.666, 12.543, 5.464], [0.814, 0.371, 7.349], [5.392, 9.064, 10.159], [5.882, 7.478, 6.08], [10.004, 7.509, 2.304], [3.739, 12.245, 7.907], [6.844, 3.628, 5.737], [13.384, 9.809, 10.765]]}}, "run_times": ["melt and quench on a learned NEP in LAMMPS, and an anneal on PET-MAD-S 1.6, 6 runs (100 atoms): 750 to 812 s each on 4 vCPUs (Intel Xeon).", "r²SCAN+rVV10 relaxation in VASP, 6 runs (100 atoms): 563 to 3,351 s each on 16 vCPUs (AMD EPYC, Intel Xeon).", "r²SCAN response to a field in VASP, 2 runs (100 atoms): 2,468 to 2,662 s each on 16 vCPUs (AMD EPYC, Intel Xeon).", "r²SCAN+rVV10 force constants in VASP, 2 runs (100 atoms): 611 to 678 s each on 16 vCPUs (AMD EPYC).", "r²SCAN+rVV10 elastic constants in VASP, 6 runs (100 atoms): 860 to 1,310 s each on 16 vCPUs (AMD EPYC, Intel Xeon).", "HSE06 levels in VASP, 4 runs (100 atoms): 221 to 290 s each on 16 vCPUs (AMD EPYC).", "r²SCAN optical spectrum in VASP, 4 runs (100 atoms): 535 to 1,130 s each on 16 vCPUs (AMD EPYC, Intel Xeon).", "r²SCAN response to a field in VASP, with no result, 2 runs: 101 to 204 s each on 16 vCPUs (AMD EPYC)."]}